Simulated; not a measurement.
{"formula": "RbNaHgCl4", "space_group": "P2_1/m", "property": "Bader charges", "method": {"name": "r²SCAN+rVV10, with Bader's analysis of the density", "program": "our DFT code", "known_error": "In our tests on over 100 crystals, our DFT code's and VASP's mean charges of an element differed by 0.01 e in the median, and by about 0.3 e at most, in perchlorates, where our DFT code's match a calculation with all the electrons."}, "notes": ["Sites are numbered by element in the order of the structure's list, and are given only where an element's atoms differ by 0.05 e or more.", "A Bader charge is not an oxidation state: in a salt it's usually smaller, and in an alloy it also counts how the atoms share the space.", "Our own script averages the atoms' charges, and gives any maximum of the density on a bond between two like atoms of a non-metal or metalloid to those atoms.", "The values leave out spin–orbit coupling.", "The remaining notes are on the crystal's structure and ground state.", "The gap of a halide in r²SCAN+rVV10 is typically 25 to 35% too narrow, by our tests."], "structure": {"cell": {"a": 6.469, "b": 7.193, "c": 8.849, "beta": 102.89}, "sites": [["Rb", "2e", 0.2053, 0.25, 0.044], ["Na", "2e", 0.1278, 0.25, 0.505], ["Hg", "2e", 0.7036, 0.25, 0.6778], ["Cl", "2e", 0.509, 0.25, 0.4128], ["Cl", "2e", 0.659, 0.25, 0.9418], ["Cl", "4f", -0.0196, 0.506, 0.2837]], "relaxed_in": "r²SCAN+rVV10", "starting_structure": "a calculated one from the Alexandria database"}, "values": {"mean_charges_e": {"Rb": 0.88, "Na": 0.88, "Hg": 0.84, "Cl": -0.65}, "charges_of_unlike_sites_e": {"Cl1": -0.58, "Cl2": -0.58, "Cl3": -0.72}, "mean_basin_volumes_Å3": {"Rb": 27.9, "Na": 9.7, "Hg": 24.8, "Cl": 34.2}}, "ground_state": {"method": "r²SCAN+rVV10", "program": "our DFT code", "energy_above_hull_meV_per_atom": 69, "magnetic_order": "none"}, "run_times": {"this_property": ["Our DFT code, r²SCAN+rVV10 single point with Bader charges (14 atoms, 90 k-points): 10 s on 16 vCPUs (Intel Xeon)."]}}